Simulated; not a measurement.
{"formula": "MoFe2", "space_group": "Fd-3m", "property": "magnetic ground state among collinear orders", "method": {"name": "r²SCAN", "program": "dft", "known_error": "On metals of V to Ni other than oxides and halides in our tests, it told rightly whether a magnet has a net moment or is an antiferromagnet in 82 of 96, made strong magnets' net moments 14% too large on average, and gave moments to 13 of 22 that have no magnetic order. Its competing phases and elements may have used any of our builds. Put on one zero, their energies agreed within 0.13 meV per atom in nine of ten, but about one magnetic run in fifty ended in another state."}, "notes": ["The moments are spins alone, and a site's is that within a sphere whose radius is about 0.4 of its atom's shortest bond.", "The polarisation is averaged over about 0.1 eV.", "Moments that are too large can reverse the polarisation's sign, as they do in iron.", "r²SCAN puts the magnetic metals Cr, Fe and Co too low in energy beside many of their compounds, so one that has been made can seem unstable, most of all where that element is among its competing phases.", "In our tests r²SCAN made most magnetic metals' net moments too large, a few by over half. A weak moment can be several times too large, and even a large one may not be real."], "caution": "Some of these results are doubtful; see the notes after them.", "values": {"magnetic_order": "ferromagnetic", "kind_of_order_is_decided_in_this_method": true, "net_moment_μB_per_formula_unit": 5.31, "magnetisation_T": 1.59, "site_moments_μB": {"Mo": 0.16, "Fe": 2.67}, "spin_polarisation_at_fermi_level_percent": 31, "list_of_orders": [{"order": "parallel spins", "energy_meV_per_magnetic_atom": 0}, {"order": "spins opposed in 1/4 of the Fe–Fe pairs at 2.40 Å and half at 4.15 Å", "energy_meV_per_magnetic_atom": 53}, {"order": "spins opposed in 1/3 of the Fe–Fe pairs at 2.40 Å and 2/3 at 4.15 Å", "energy_meV_per_magnetic_atom": 128}, {"order": "spins opposed in 2/3 of the Fe–Fe pairs at 2.40 Å and 1/3 at 4.15 Å", "energy_meV_per_magnetic_atom": 177}]}, "structure": {"origin_choice": 2, "cell": {"a": 6.78}, "sites": [["Mo", "8a", 0.125, 0.125, 0.125], ["Fe", "16d", 0.5, 0.5, 0.5]], "relaxed_in": "r²SCAN", "starting_structure": "a calculated one from the Open Quantum Materials Database"}, "ground_state": {"method": "r²SCAN", "program": "dft", "energy_above_hull_meV_per_atom": 149}, "notes_on_the_results": {"notes": ["By their coarse meshes of k-points, the list's energies can be several meV off.", "Another structure of this formula, one from the Materials Project in space group P6_3/mmc, lies 8 meV per atom below the crystal.", "This is the lowest state found from six collinear starts. The list's distances and energies, per Fe, are from rougher runs with fewer k-points, on the structure relaxed from parallel spins. With the two compared states relaxed and with the full k-points, the best other state lies 34 meV per Fe higher. The list leaves out further states, from +211 up.", "The best other state, which lay at +53 meV per Fe in the rougher runs, has relaxed into a structure that differs from the ground state's by a strain of up to 2.2% and shifts of up to 0.05 Å. A start with parallel spins that is relaxed from there reaches no clearly lower form."]}}